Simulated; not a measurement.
{"formula": "KSnSb", "space_group": "P6_3mc", "property": "Seebeck coefficient against doping and temperature", "of": {"carriers": "holes"}, "method": {"name": "Boltzmann equation at a constant relaxation time, on HSE06's bands with spin–orbit coupling, as our own script fitted them to its levels and r²SCAN's", "program": "The DFT code and BoltzTraP2 26.3.1", "known_error": "In our tests on 16 doped crystals with gaps under 1 eV in r²SCAN, it missed 66 measured coefficients by 20 μV/K in the median, and nine in ten by under 70. Our checks add no k-points between the lines that a note describes, so a value can occasionally be off by several times what they show, above all where many bands cross near an edge, as in a supercell."}, "notes": ["Each mass is that of one parabolic band with as many holes and the same conductivity or Seebeck coefficient. Those are of the holes alone, and count the undoped crystal's own among them.", "The values without an axis are for grains of all orientations side by side.", "While one sign of carrier conducts, the coefficient depends on how the relaxation time changes with energy, and not on its length. The second set of values has scattering in proportion to the density of states, which in doped crystals missed measurements by more, nearly always falling short, and sometimes had the wrong sign.", "Doping only moves the Fermi level in the static crystal's bands, which is crude at 10²¹ per cm³. Phonon drag and polarons are left out, and whether the crystal can be so doped or so heated isn't calculated.", "The remaining notes are on the crystal's structure and ground state.", "Without spin–orbit coupling, a narrow gap in r²SCAN+rVV10 of a compound of Sb, Te, Hg or Tl can be too wide as well as too narrow.", "With spin–orbit coupling a gap in r²SCAN+rVV10 is usually too narrow, so it needn't be nearer the real one than the gap without."], "caution": "Some of these results are doubtful; see the notes after them.", "values": {"net_doping_per_cm3": [1e+18, 1e+19, 1e+20, 1e+21], "seebeck_coefficient_microvolt_per_K": {"300 K": [351, 168, 61, null], "600 K": [447, 265, 113, null], "900 K": [73, 310, 156, null]}, "seebeck_coefficient_with_scattering_by_density_of_states_microvolt_per_K": {"300 K": [309, 119, 24, null], "600 K": [386, 195, 55, null], "900 K": [278, 246, 88, null]}, "seebeck_coefficient_by_axis_microvolt_per_K": {"a": {"300 K": [351, 169, 69, null], "600 K": [437, 274, 127, null], "900 K": [-234, 294, 177, null]}, "c": {"300 K": [351, 167, 58, null], "600 K": [451, 262, 108, null], "900 K": [333, 316, 148, null]}}, "conductivity_over_relaxation_time_1e18_per_ohm_m_s": {"300 K": [0.1, 0.96, 7.4, null], "600 K": [0.088, 0.84, 7.0, null], "900 K": [0.2, 0.76, 6.6, null]}, "conductivity_over_relaxation_time_by_axis_1e18_per_ohm_m_s": {"a": {"300 K": [0.037, 0.35, 2.9, null], "600 K": [0.033, 0.32, 2.9, null], "900 K": [0.14, 0.32, 2.8, null]}, "c": {"300 K": [0.23, 2.2, 16, null], "600 K": [0.2, 1.9, 15, null], "900 K": [0.32, 1.7, 14, null]}}, "undoped_seebeck_coefficient_microvolt_per_K": {"300 K": -126, "600 K": -136, "900 K": -134}, "undoped_seebeck_coefficient_with_scattering_by_density_of_states_microvolt_per_K": {"300 K": 659, "600 K": 314, "900 K": 189}, "undoped_seebeck_coefficient_by_axis_microvolt_per_K": {"a": {"300 K": -798, "600 K": -508, "900 K": -400}, "c": {"300 K": 659, "600 K": 335, "900 K": 227}}, "undoped_conductivity_over_relaxation_time_1e18_per_ohm_m_s": {"300 K": 9.8e-06, "600 K": 0.013, "900 K": 0.19}, "undoped_conductivity_over_relaxation_time_by_axis_1e18_per_ohm_m_s": {"a": {"300 K": 7.9e-06, "600 K": 0.011, "900 K": 0.17}, "c": {"300 K": 1.4e-05, "600 K": 0.018, "900 K": 0.25}}, "undoped_carriers_of_each_sign_per_cm3": {"300 K": 46000000000000.0, "600 K": 7e+16, "900 K": 1.1e+18}, "fermi_level_below_the_valence_band_top_eV": {"300 K": [-0.05, 0.03, 0.18, null], "600 K": [-0.15, -0.02, 0.16, null], "900 K": [-0.24, -0.1, 0.13, null]}, "conductivity_mass_in_electron_masses": {"300 K": [0.28, 0.29, 0.38, null], "600 K": [0.32, 0.33, 0.4, null], "900 K": [0.37, 0.38, 0.43, null]}, "seebeck_mass_in_electron_masses": {"300 K": [0.33, 0.33, 0.44, null], "600 K": [0.37, 0.38, 0.45, null], "900 K": [0.42, 0.42, 0.46, null]}, "highest_power_factor_over_relaxation_time_1e10_W_per_m_K2_s": {"300 K": 2.9, "600 K": 9.0, "900 K": 16}, "doping_at_that_power_factor_per_cm3": {"300 K": 4e+19, "600 K": 9e+19, "900 K": 1e+20}, "seebeck_coefficient_at_that_power_factor_microvolt_per_K": {"300 K": 97, "600 K": 121, "900 K": 135}, "with_a_coefficient_of_at_least_100_microvolt_per_K": {"highest_power_factor_over_relaxation_time_1e10_W_per_m_K2_s": {"300 K": 2.9}, "doping_at_that_power_factor_per_cm3": {"300 K": 3e+19}, "seebeck_coefficient_at_that_power_factor_microvolt_per_K": {"300 K": 103}}, "gap_of_these_bands_eV": 0.64}, "structure": {"cell": {"a": 4.381, "c": 12.975}, "sites": [["K", "2b", "1/3", "2/3", 0], ["Sn", "2a", 0, 0, 0.2009], ["Sb", "2b", "1/3", "2/3", 0.3106]], "relaxed_in": "r²SCAN+rVV10", "starting_structure": "a measured one from the Crystallography Open Database"}, "ground_state": {"method": "r²SCAN+rVV10", "program": "dft", "energy_above_hull_meV_per_atom": 0, "magnetic_order": "none"}, "notes_on_the_results": {"notes": ["The bands are r²SCAN's, corrected by a fit to HSE06's own levels at 40 k-points. Near the edges the fit misses a point that is left out of it by about 2 meV, on average.", "The bands have a gap of 0.64 eV, against a gap of 0.50 eV in r²SCAN with spin–orbit coupling. HSE06 was made self-consistent on a thin k-mesh, which can widen a narrow gap by about 0.05 eV.", "The sums count the calculated bands' states within 1.2 eV of the band edges, with BoltzTraP2's limit on the Fermi function's argument (fd._FD_XMAX) set to 60. For the second set, our script finds the mean squared velocity at each energy in bins of 0.005 meV, on up to eight randomly shifted k-meshes.", "BoltzTraP2 interpolated the bands from 394 k-points that symmetry leaves distinct, and misses further points near the edges by about 1 meV. The crystal's lattice planes lie up to 13.0 Å apart, so each k-point near a band edge was put on a line of 12 across the zone, at right angles to those planes. As a check, the sums were repeated with lines of half as many, and with a Fourier series that is smoother from one line to the next, each time with other random shifts. That changes the given tables of Seebeck coefficients and conductivities by 3% or less, with a coefficient's size taken as at least 86 μV/K and at most 500.", "The undoped crystal's own electrons and holes change the coefficient by 10 μV/K or more up to 10¹⁹ per cm³ at 900 K, and the second set's often at heavier doping and lower temperature too. Those values hang on the gap, and on giving electrons and holes the same relaxation time.", "The undoped values hang on the gap, and the coefficient above all on the assumption that electrons and holes have the same relaxation time. At 300, 600 and 900 K the two sets disagree even in its sign, so the bands alone don't settle it. At 300 and 600 K they hold only for a perfect crystal, since a real one's defects can outnumber so few carriers.", "A null Seebeck coefficient at one doping is where the Fermi level would lie over 0.5 eV beyond the gap, which wasn't calculated.", "The highest power factor is sought among the dopings of 10¹⁷ to 10²¹ per cm³ that give the coefficient the carriers' own sign, and leave the Fermi level within 0.5 eV of the gap. At 300 K its coefficient is under 100 μV/K in size, so the carriers' own conduction of heat would leave a poor thermoelectric."]}, "run_times": {"this_property": ["r²SCAN single point, 2 runs (6 atoms): 5 s (54 k-points) and 11 s (243 k-points) on 4 vCPUs (AMD EPYC).", "r²SCAN single point with band energies, 4 runs (6 atoms, 147 k-points): from 8 s (bands at 14 k-points) to 16 s (bands at 72 k-points) on 4 vCPUs (AMD EPYC), summing to 45 s.", "r²SCAN+SOC single point with band energies, 6 runs (6 atoms, 147 k-points): from 8 s (bands at 24 k-points) to 33 s (bands at 109 k-points) on 16 vCPUs, summing to 2.5 min.", "r²SCAN+SOC single point with band energies, 2 runs (6 atoms, 147 k-points): 12 s (bands at 5 k-points) and 25 s (bands at 8 k-points) on 4 vCPUs.", "Gaussian-process model of a hybrid's correction to the bands, 3 runs: 1 s each on 4 vCPUs (AMD EPYC), summing to 3 s.", "HSE06+SOC single point with band energies, 2 runs (6 atoms, 32 k-points, light settings): 3.1 min (bands at 14 k-points) and 4.5 min (bands at 18 k-points) on 16 vCPUs.", "BoltzTraP2, band interpolation and Boltzmann transport, 3 runs (6 atoms, 14 bands): from 18 s (394 irreducible k-points) to 33 s (328 irreducible k-points) on 4 vCPUs (AMD EPYC), summing to 77 s.", "Together these used 2.9 vCPU-hours."]}}